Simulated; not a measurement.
{"formula": "Sr2TiO(PO4)2", "space_group": "Cc", "property": "point defect", "of": {"defect": "Cl on O's site", "site": ["O", "4a", 0.0017, 0.2075, 0.0037]}, "method": {"name": "r²SCAN supercell at one k-point, searched from several starting structures in PBEsol, relaxed in VASP, given its energies by single points in our DFT code, corrected for its size, and set against HSE06's band edges", "program": "VASP 6.6.1 for the supercells' structures, with our DFT code for their energies, our DFT code for the band edges and the permittivity, and pydefect 0.10.1 for the correction", "known_error": "Twenty donors' levels were 0.15 eV from measured ones on average, but the seven deeper than 0.1 eV were 0.4 off and the worst 1.4; formation energies were 0.5 eV off for Schottky and Frenkel pairs, nearly all in halides, and a like calculation of neutral oxygen vacancies was 0.8 eV off. All those tests but the oxygen vacancies' had VASP's energies for the supercells, and not our DFT code's. The cells weren't relaxed again in our DFT code, which would usually change the energies only slightly. A capture's relaxation and emission peak are more sensitive to that."}, "notes": ["Only the nearest neighbours are listed, so longer bonds may be left out. In such a compound of Ti, HSE06's gap may be too wide as well as too narrow, and the levels' depths err with it. The edges' error also passes into the formation energies of charged states, and of those with a shallow or localised carrier.", "The remaining notes are on the crystal's structure and ground state.", "In a wide-gap oxide of Ti, V, Nb, Ta, Mo or W, the gap in r²SCAN is typically 0 to 15% below the measured edge of absorption, by our tests."], "caution": "Some of these results are doubtful; see the notes after them.", "values": {"host_band_gap_eV": 4.54, "stable_charges": [1, 0], "further_charges_may_be_stable": true, "transition_levels": [{"charges": "+1/0", "above_valence_band_eV": 3.52, "below_conduction_band_eV": 1.02, "kind": "electron localised at the defect"}], "formation_energy_with_fermi_level_at_valence_band_top_eV": {"+1": -1.79, "0": 1.73}, "formation_energy_with_fermi_level_in_mid_gap_eV": 0.48, "growth_for_these_energies": {"favours_the_defect": "most", "chemical_potentials_from_elements_at_0_K_eV": {"Cl": -2.15, "O": -3.5}, "in_equilibrium_with": ["elemental P", "solid TiO₂ from the Materials Project", "solid SrTi(PO₄)₂ from the Materials Project", "solid Sr₅(PO₄)₃Cl from the Materials Project"]}, "unpaired_electrons": {"+1": 0, "0": 1}, "capture_of_a_carrier": {"charge_before": 0, "captures": "hole", "zero_phonon_line_eV": 3.52, "relaxation_energy_eV": 0.94, "mean_phonon_energy_meV": 88, "huang_rhys_factor": 10.6, "classical_barrier_to_nonradiative_capture_eV": 1.78, "emission_peak_if_radiative_eV": 2.58, "emission_width_at_300_K_eV": 0.7}}, "structure": {"cell": {"a": 7.376, "b": 15.866, "c": 6.767, "beta": 120.54}, "sites": [["Sr", "4a", -0.0018, 0.0444, -0.0021], ["Sr", "4a", 0, 0.3758, 0.5], ["Ti", "4a", 0.2342, 0.2474, 0.2357], ["P", "4a", -0.0007, 0.1626, 0.5003], ["P", "4a", -0.0006, 0.4236, 0.0001], ["O", "4a", 0.0017, 0.2075, 0.0037], ["O", "4a", 0.11, 0.1068, 0.7135], ["O", "4a", 0.1219, 0.3643, 0.214], ["O", "4a", 0.1563, 0.2224, 0.4769], ["O", "4a", 0.1628, 0.4769, 0.9858], ["O", "4a", 0.3371, 0.0233, 0.5168], ["O", "4a", 0.3433, 0.2771, 0.0221], ["O", "4a", 0.3774, 0.1349, 0.2853], ["O", "4a", 0.3889, 0.3935, 0.7876]], "relaxed_in": "r²SCAN", "starting_structure": "a calculated one from the Materials Project"}, "ground_state": {"method": "r²SCAN", "program": "our DFT code", "energy_above_hull_meV_per_atom": 0, "magnetic_order": "none"}, "notes_on_the_results": {"notes": ["Charges from +1 to −1 were calculated, in a supercell of 84 atoms whose images lie 9.8 Å apart. There, at one mean-value k-point, away from Γ, VASP relaxed twelve defect structures with PBEsol, and then, with r²SCAN, the best at each charge that the defect held. A relaxation stops, often at its first step in the second functional, once it is predicted to gain under 4 meV more in the first or 8 meV in the second, and that gain is counted. One that runs out of steps may have up to 50 meV left. The size correction (after Kumagai and Oba) uses a static permittivity of 12 to 22 by axis. Of three sites it is on the one that is lowest at a charge of +1, by 0.47 and 1.53 eV in PBEsol. Its other charges were started only there, and on another site its levels may differ. Of the nine sites that O has, only three were calculated.", "Aligned by the mean electrostatic potential, HSE06's valence-band top lies 0.79 eV below r²SCAN's, and its conduction-band bottom 0.48 eV above r²SCAN's, whose gap is 3.26 eV with the supercell's settings. Unless it is said below, a deep level stays put while those edges move, so its depth changes by that edge's shift.", "The formation energies and levels are from single points in our DFT code with r²SCAN, at the same k-point, on the structures that VASP relaxed: the perfect cell's and the defect's at a charge of +1, and also as the trapped electron distorts it. The elements' energies are our DFT code's too, as the chemical potentials are. The structures, the spins, the orbitals that decide which states count and the relaxation that follows a capture are VASP's. So are r²SCAN's own gap and band edges above, and the energy by which the perfect crystal traps a carrier, which therefore compares only roughly with the energies here.", "At the level (+1/0) the electron is localised on a single Ti (one with 1 Cl and 5 O neighbours). Its energy is taken from the orbital that it fills, in the distorted cell with that orbital empty, since r²SCAN would spread it out, and moves with the conduction-band bottom from r²SCAN to HSE06. It isn't known whether the defect can turn negative, since no starting structure put a second electron into the first one's distortion.", "At a charge of +1, it has 2 Ti at 2.32 Å, 1 Sr at 2.69 Å and 2 O at 2.79 Å, where O had 2 Ti at 1.75 to 2.01 Å, 1 Sr at 2.59 Å and 2 O at 2.70 to 2.72 Å. At a charge of 0 the defect has the localised electron. 89% of its orbital is on one Ti. The Ti's 5 bonds to O, of 1.74 to 2.03 Å, lengthen by between 0.05 and 0.12 Å, and its bond to Cl, of 2.31 Å, lengthens by 0.01 Å.", "At a charge of 0 the defect can capture a hole from the valence-band top, which frees 3.52 eV. The atoms then move, by 2.3 amu^½ Å in mass-weighted distance, and give 0.94 eV to phonons, so the emission peaks at 2.58 eV. Of that relaxation, 0.40 eV is the correction for the cell's size, mostly for the ions' polarisation beyond it. The motion and its forces are only those within the cell. By the forces that set off that motion, the phonons' mean energy is 88 meV, and so the Huang–Rhys factor is 11. That makes the band 0.68 eV wide at half its height in the cold, and 0.70 eV at 300 K. The two states' parabolas cross 1.8 eV up, which is the classical barrier to capture without light. Any error in HSE06's gap passes into these energies. Stiff modes rule the phonons' mean energy, so the Huang–Rhys factor is a lower bound. The hole is taken from its band's edge, though by this method it first traps itself in this crystal, by 0.93 eV, which would lower the zero-phonon line by as much. In our tests in GaN, this method's emission peaks were 0.15 to 0.9 eV too low.", "At a charge of −1 the extra electrons spread widely from each of the search's usual starting structures that settled in PBEsol, whose conduction band lies too low. So four distorted starting structures were relaxed again at a k-point where that band lies 0.07 eV higher. None gave a settled structure with those electrons localised in the gap. A DX centre isn't ruled out.", "By this method an electron also traps itself in the perfect crystal, by 0.80 eV, so no more than the rest of its depth binds it to the defect.", "Cl₂ and O₂ are taken as no richer than at 1000 K and 1 bar, and all else is at 0 K. With the Fermi level less than 1.79 eV above the valence-band top its energy is below zero, so it would form until it had pushed the Fermi level back. The supercell's shape and volume were held, and the strain around this Cl reaches its images, so the formation energies may be too high or too low."]}, "run_times": {"this_property": ["Our DFT code, r²SCAN single point (28 atoms, 36 k-points): 34 s on 4 vCPUs (Intel Xeon).", "Our DFT code, r²SCAN single point (28 atoms, 120 k-points): 10 s on 16 vCPUs (AMD EPYC).", "Our DFT code, HSE06 single point with band energies (28 atoms, 20 k-points, bands at 1 k-point): 56 s on 16 vCPUs (AMD EPYC).", "Our DFT code, r²SCAN single point with band energies (28 atoms, 60 k-points, bands at 4 k-points): 17 s on 16 vCPUs (Intel Xeon).", "Our DFT code, r²SCAN DFPT Γ-point phonons, permittivity and Born charges with their ground state (28 atoms, 36 k-points, further k-points of its own for the field's response): 4.5 min on 16 vCPUs (Intel Xeon).", "pydefect, finite-size charge corrections, 15 runs: 2 to 6 s each on 4 vCPUs (AMD EPYC), summing to 43 s.", "Our DFT code, r²SCAN single point, 3 runs (84 atoms, 1 k-point): from 35 s to 80 s (charged cell) on 4 vCPUs (Intel Xeon), summing to 3.1 min.", "Our DFT code, r²SCAN single point with band energies (28 atoms, 60 k-points, bands at 13 k-points): 81 s on 4 vCPUs (Intel Xeon).", "Its runs, timed or not, include those on the perfect crystal, and any on an element, but not those behind its hull of competing phases."]}}